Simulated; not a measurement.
{"material": "amorphous SiO₂/largely crystalline HfO₂ with an oxide layer of Pm, at 10.9×10¹⁴ cations/cm²", "family": "thinner and thicker dipole layers between amorphous silica and largely crystalline hafnia", "design": {"dopant": "Pm", "codopant": null, "share": 50, "cations": 12}, "added_cations_1e14_per_cm2": {"Pm": 10.88}, "method": "Learned potentials made this structure. NEP89 quenched the two films, and PET-MAD relaxed them, and then, with every mass set to 25 u, melted the middle of the stack at 5000 K, held it at 3200 K for 4.5 ps, cooled it to 1400 K in 9 ps and then to 100 K, and relaxed it. r²SCAN in our DFT code at 500 eV (PAW, Γ point, dipole correction) then relaxed it for up to 12 steps, towards 0.12 eV/Å. Atoms tagged 0 stayed where the potentials put them, and those tagged 2 moved as one body. The undoped stacks' and crystalline oxides' values were calculated beforehand in our DFT code, with the same PAW files. A threshold shift is the vacuum step of a blank, which is the same stack with a layer of HfO₂, less this stack's. The learned potential is poor for open 4f shells, so it melted La in place of Pm, and only the DFT relaxation tells the two apart. There Pm is trivalent, with its 4f electrons held in the core, so their levels are left out of the gap. The blank's layer has as many cations as this one. What HSE06 adds to the blank is taken from a blank with eight. No cell was tested for whether bonds still join the silica to the hafnia.", "check_against_measurements": "At this dose the method failed its check. With La, Al and Y, mean shifts from the blank were 0.37 V off, where predicting no shift gives 0.29, though the three came out in the measured order. From the stack with no layer, which wasn't the check's zero, they were 0.20 V off. The measured values were interpolated or scaled from other doses, and the other elements and quantities are unchecked at this one. No measured shift was compared for Pm.", "limits": "There is no silicon channel, gate metal or fixed charge, and the layer was put at the interface by hand. The potentials have no explicit long-range electrostatics. PET-MAD's energies favour large dipoles more than r²SCAN's do, so it probably exaggerates differences between layers. The slab's free faces can set its gap. The melt's height is fixed by an assumed volume for each oxide, which the added thickness mostly repeats.", "note": "This is one small glass. Its step scatters from glass to glass by 0.6 to 1.2 V, depending on the layer, so only the mean of many is a prediction. A state's shares are as our DFT code divides it among the atoms, and another division would give other shares.", "caution": "Some of these results are doubtful; see the notes after them.", "zero_of_the_shifts": "The blank only adds HfO₂ to HfO₂, which should shift nothing, yet its vacuum step lies 0.41 ± 0.05 V from that of the stack with no layer, for an unknown cause. So the zero of these shifts is unsure by about that much, and those from the blank were mostly more negative than the measured ones.", "threshold_shift_of_all_cells_V": {"mean": -0.833, "standard_error": 0.078, "cells": 128, "mean_from_the_stack_with_no_layer": -0.423}, "r2SCAN": {"vacuum_step_hafnia_less_silica_eV": -1.642, "slab_gap_eV": 3.29, "highest_filled_state_shares": {"O": 0.95, "Si": 0.01, "Hf": 0.0, "Pm": 0.04}, "lowest_empty_state_shares": {"O": 0.4, "Si": 0.0, "Hf": 0.6, "Pm": 0.0}, "threshold_shift_V": -0.134, "largest_force_left_eV_per_angstrom": 0.35, "dopants": {"Pm": {"effective_coordination_number": 5.23, "oxygen_bond_angstrom": 2.368, "share_of_its_oxygens_on_Si": 0.49, "share_of_its_oxygens_on_Hf": 0.35}}, "Si_O_Si_bridges": 41, "oxygens_on_one_Si": 14, "O_O_bonds": 0}, "structure_from_the_learned_potentials": {"cell_angstrom": [10.5, 10.5, 31.0], "elements": "O Si O Si O O O O O O Si O Si O O O O Si O Si O O O Si O O Si O O O O Si Si Si O O Si O Si O O O O O O O Si Si Si O Si O Si Si O Si O O O O Si O Si Si O O O O O O Si O O Hf O O O O O O O Hf O O Hf O O Hf Hf Hf Hf O O O O O Hf O O O O O Hf O Hf Hf Hf O Hf O Hf Hf O O O Hf O Hf Hf O O O O Hf O O O O O O Hf O O Hf O O Hf O O Hf Hf O O O Pm O Pm O O O O O O Pm O Pm O O O Pm O Pm O O O O Pm Pm Pm Pm Pm Pm O O", "tags": "100011000101101101011011100110011111000111001110001001111000010000000100112112122211122211122211212112212121122112112112212212222112221121122211111111111111111111111111111111", "positions_angstrom": [[9.546, 6.036, 13.782], [8.499, 0.38, 6.628], [6.005, 5.307, 8.22], [9.253, 5.872, 7.163], [6.648, 0.92, 12.734], [7.056, 3.862, 10.081], [2.183, 1.842, 8.408], [8.112, 10.235, 8.071], [0.698, 2.908, 6.488], [6.073, 8.82, 9.278], [9.8, 2.844, 7.335], [1.035, 6.402, 11.038], [0.985, 2.151, 9.54], [5.594, 0.103, 7.601], [0.397, 4.146, 12.554], [0.904, 1.172, 10.825], [1.512, 9.627, 8.077], [4.887, 8.502, 10.332], [10.091, 1.973, 8.672], [1.164, 4.78, 11.259], [4.541, 3.705, 10.226], [7.318, 10.379, 5.616], [6.715, 0.663, 10.16], [4.036, 3.782, 11.82], [5.046, 9.609, 11.502], [7.854, 5.862, 6.33], [1.434, 7.113, 6.313], [10.088, 0.582, 13.284], [2.732, 4.738, 11.777], [1.994, 0.681, 6.048], [9.397, 4.352, 7.701], [0.17, 6.715, 14.84], [0.693, 0.229, 12.177], [3.24, 1.22, 13.838], [9.503, 3.568, 14.772], [3.227, 8.541, 9.927], [5.011, 2.874, 6.413], [5.503, 6.865, 6.112], [4.252, 7.87, 6.12], [4.343, 0.2, 14.394], [1.577, 6.869, 14.104], [1.135, 3.696, 10.032], [9.069, 6.907, 8.426], [4.816, 9.271, 5.404], [9.311, 5.245, 10.652], [5.133, 4.759, 12.574], [7.927, 4.687, 11.162], [2.5, 8.381, 8.469], [2.096, 2.129, 6.804], [8.59, 2.023, 6.605], [5.657, 6.283, 12.298], [5.71, 4.23, 5.832], [5.738, 3.947, 9.096], [9.577, 4.411, 13.428], [7.164, 6.099, 11.665], [6.583, 10.328, 11.615], [8.228, 3.906, 12.59], [1.685, 7.072, 7.933], [0.053, 6.23, 6.195], [9.991, 10.393, 6.322], [1.025, 9.971, 6.547], [3.745, 2.433, 12.718], [6.66, 10.376, 8.783], [6.28, 5.552, 6.619], [3.852, 8.416, 7.587], [5.303, 1.534, 5.531], [3.381, 3.003, 6.379], [5.571, 2.79, 7.957], [1.128, 8.597, 5.718], [2.173, 0.221, 12.965], [5.718, 0.02, 5.978], [2.946, 6.941, 5.628], [8.316, 4.543, 17.981], [8.498, 9.537, 20.346], [6.489, 9.371, 23.776], [10.036, 3.113, 19.753], [4.645, 3.765, 18.04], [6.486, 4.124, 23.777], [8.281, 2.75, 21.599], [8.239, 3.798, 25.588], [8.238, 9.049, 25.589], [4.736, 5.238, 24.071], [0.655, 8.504, 18.041], [1.26, 0.347, 21.853], [10.072, 1.716, 21.454], [9.987, 9.372, 23.772], [1.245, 1.356, 25.536], [8.237, 10.487, 24.062], [1.276, 4.287, 20.05], [2.936, 1.668, 21.49], [8.238, 4.172, 20.022], [9.99, 1.397, 23.581], [4.739, 1.356, 25.535], [2.985, 4.125, 23.778], [2.435, 1.747, 15.188], [8.294, 0.272, 21.989], [4.739, 10.486, 24.063], [4.663, 0.205, 21.86], [1.236, 3.796, 25.596], [1.373, 0.686, 17.878], [4.48, 6.594, 16.779], [6.488, 6.648, 23.586], [2.987, 7.902, 25.167], [8.248, 5.409, 21.874], [2.987, 2.649, 25.163], [4.778, 4.093, 19.986], [9.988, 2.651, 25.164], [1.285, 5.876, 21.766], [1.174, 9.799, 19.437], [1.233, 9.049, 25.59], [1.238, 5.236, 24.07], [9.88, 6.804, 21.481], [6.581, 0.068, 20.072], [2.99, 1.402, 23.575], [8.093, 8.991, 18.5], [3.161, 6.878, 21.357], [4.733, 3.796, 25.591], [6.466, 6.618, 21.491], [4.614, 9.713, 19.982], [9.991, 4.121, 23.777], [8.23, 1.359, 25.533], [10.364, 8.516, 20.646], [1.244, 6.608, 25.539], [1.236, 10.488, 24.062], [8.02, 7.89, 21.401], [2.992, 6.652, 23.583], [2.986, 9.376, 23.781], [9.987, 6.648, 23.586], [8.239, 6.608, 25.541], [9.938, 5.702, 19.835], [6.546, 1.612, 21.443], [6.486, 1.398, 23.577], [4.739, 9.046, 25.589], [6.488, 7.9, 25.168], [4.803, 2.739, 21.567], [9.915, 0.429, 19.859], [9.988, 7.904, 25.165], [3.104, 5.622, 19.837], [2.739, 8.441, 20.107], [6.486, 2.651, 25.161], [8.24, 5.238, 24.068], [4.738, 6.605, 25.545], [3.041, 0.472, 19.821], [6.594, 2.878, 19.755], [0.78, 10.196, 15.833], [9.351, 1.14, 16.436], [8.01, 1.632, 14.328], [0.276, 5.881, 16.221], [9.977, 8.149, 15.22], [0.568, 9.163, 11.654], [7.657, 9.106, 11.774], [2.945, 3.026, 19.907], [7.479, 6.781, 16.063], [3.316, 1.833, 17.594], [7.116, 9.884, 15.498], [9.362, 7.552, 10.482], [6.459, 5.478, 19.851], [4.872, 10.163, 17.992], [4.704, 5.509, 21.915], [7.235, 0.625, 17.484], [1.221, 2.941, 21.692], [2.385, 7.857, 12.31], [5.582, 7.218, 13.589], [2.612, 8.746, 16.159], [4.815, 7.026, 11.063], [6.74, 2.522, 16.152], [10.129, 3.313, 17.019], [7.799, 8.178, 14.186], [9.097, 7.088, 17.631], [4.772, 8.813, 15.766], [6.243, 4.821, 16.653], [2.417, 6.682, 17.453], [5.046, 7.945, 20.992], [1.473, 4.234, 18.075]]}, "structure_after_r2SCAN": {"cell_angstrom": [10.5, 10.5, 31.0], "elements": "O Si O Si O O O O O O Si O Si O O O O Si O Si O O O Si O O Si O O O O Si Si Si O O Si O Si O O O O O O O Si Si Si O Si O Si Si O Si O O O O Si O Si Si O O O O O O Si O O Hf O O O O O O O Hf O O Hf O O Hf Hf Hf Hf O O O O O Hf O O O O O Hf O Hf Hf Hf O Hf O Hf Hf O O O Hf O Hf Hf O O O O Hf O O O O O O Hf O O Hf O O Hf O O Hf Hf O O O Pm O Pm O O O O O O Pm O Pm O O O Pm O Pm O O O O Pm Pm Pm Pm Pm Pm O O", "tags": "100011000101101101011011100110011111000111001110001001111000010000000100112112122211122211122211212112212121122112112112212212222112221121122211111111111111111111111111111111", "positions_angstrom": [[9.598, 6.255, 13.437], [8.499, 0.38, 6.628], [6.005, 5.307, 8.22], [9.253, 5.872, 7.163], [7.009, 0.743, 12.711], [7.091, 3.766, 10.006], [2.183, 1.842, 8.408], [8.112, 10.235, 8.071], [0.698, 2.908, 6.488], [6.055, 8.844, 9.252], [9.8, 2.844, 7.335], [1.014, 6.496, 10.852], [0.996, 2.174, 9.513], [5.594, 0.103, 7.601], [0.475, 4.234, 12.395], [0.897, 1.216, 10.801], [1.512, 9.627, 8.077], [4.883, 8.589, 10.326], [10.091, 1.973, 8.672], [1.193, 4.878, 11.088], [4.546, 3.86, 10.193], [7.318, 10.379, 5.616], [6.746, 0.716, 10.119], [4.051, 4.02, 11.759], [5.15, 9.681, 11.486], [7.854, 5.862, 6.33], [1.434, 7.113, 6.313], [10.199, 0.588, 13.256], [2.762, 5.001, 11.652], [1.994, 0.681, 6.048], [9.397, 4.352, 7.701], [0.181, 6.88, 14.571], [0.794, 0.238, 12.122], [3.31, 1.434, 13.659], [9.615, 3.828, 14.559], [3.231, 8.619, 9.923], [5.011, 2.874, 6.413], [5.503, 6.865, 6.112], [4.252, 7.87, 6.12], [4.518, 0.592, 14.234], [1.663, 6.834, 13.992], [1.223, 3.738, 9.925], [9.069, 6.907, 8.426], [4.816, 9.271, 5.404], [9.389, 5.2, 10.538], [5.162, 4.96, 12.546], [7.967, 4.689, 10.985], [2.5, 8.381, 8.469], [2.096, 2.129, 6.804], [8.59, 2.023, 6.605], [5.81, 6.427, 12.192], [5.71, 4.23, 5.832], [5.738, 3.947, 9.096], [9.639, 4.606, 13.19], [7.184, 6.12, 11.334], [6.732, 10.297, 11.509], [8.258, 4.003, 12.468], [1.685, 7.072, 7.933], [0.053, 6.23, 6.195], [9.991, 10.393, 6.322], [1.025, 9.971, 6.547], [3.742, 2.649, 12.558], [6.66, 10.376, 8.783], [6.28, 5.552, 6.619], [3.852, 8.416, 7.587], [5.303, 1.534, 5.531], [3.381, 3.003, 6.379], [5.571, 2.79, 7.957], [1.128, 8.597, 5.718], [2.279, 0.348, 12.862], [5.718, 0.02, 5.978], [2.946, 6.941, 5.628], [8.422, 4.987, 17.496], [8.664, 10.061, 19.792], [6.661, 9.955, 23.196], [10.159, 3.639, 19.218], [4.828, 4.235, 17.506], [6.658, 4.708, 23.197], [8.438, 3.292, 21.076], [8.411, 4.382, 25.008], [8.41, 9.633, 25.009], [4.908, 5.822, 23.491], [0.886, 8.947, 17.539], [1.445, 0.9, 21.281], [10.225, 2.253, 20.882], [10.159, 9.956, 23.193], [1.417, 1.94, 24.956], [8.409, 11.071, 23.483], [1.447, 4.79, 19.453], [3.132, 2.211, 20.912], [8.374, 4.701, 19.513], [10.162, 1.981, 23.002], [4.911, 1.94, 24.955], [3.157, 4.709, 23.198], [2.433, 2.017, 14.922], [8.445, 0.818, 21.427], [4.911, 11.07, 23.484], [4.853, 0.762, 21.313], [1.408, 4.38, 25.016], [1.444, 1.144, 17.408], [4.623, 6.911, 16.183], [6.66, 7.232, 23.006], [3.159, 8.486, 24.587], [8.422, 5.958, 21.31], [3.159, 3.233, 24.583], [4.986, 4.614, 19.42], [10.16, 3.235, 24.584], [1.446, 6.391, 21.226], [1.342, 10.301, 18.922], [1.405, 9.633, 25.01], [1.41, 5.82, 23.49], [10.058, 7.329, 20.906], [6.749, 0.617, 19.48], [3.162, 1.986, 22.996], [8.307, 9.451, 17.986], [3.296, 7.39, 20.74], [4.905, 4.38, 25.011], [6.623, 7.17, 20.912], [4.759, 10.212, 19.438], [10.163, 4.705, 23.197], [8.403, 1.943, 24.953], [10.53, 9.053, 20.128], [1.416, 7.192, 24.96], [1.408, 11.072, 23.482], [8.19, 8.412, 20.834], [3.164, 7.236, 23.003], [3.158, 9.96, 23.201], [10.159, 7.232, 23.006], [8.412, 7.192, 24.961], [10.126, 6.233, 19.245], [6.705, 2.139, 20.879], [6.658, 1.982, 22.997], [4.911, 9.63, 25.009], [6.661, 8.484, 24.588], [4.986, 3.284, 21.031], [10.073, 0.954, 19.326], [10.16, 8.488, 24.585], [3.123, 6.22, 19.16], [2.901, 9.066, 19.701], [6.658, 3.235, 24.581], [8.412, 5.822, 23.488], [4.91, 7.189, 24.965], [3.274, 1.076, 19.2], [6.754, 3.418, 19.235], [0.903, 10.496, 15.509], [9.398, 1.422, 16.114], [8.225, 1.901, 14.131], [0.222, 6.127, 15.993], [10.139, 8.392, 14.873], [0.67, 9.162, 11.636], [7.794, 9.038, 11.503], [3.147, 3.628, 19.42], [7.669, 7.168, 15.72], [3.18, 2.57, 17.113], [7.198, 10.191, 15.225], [9.386, 7.498, 10.461], [6.634, 6.023, 19.288], [5.096, 10.303, 17.478], [4.846, 6.046, 21.311], [7.24, 0.969, 17.052], [1.375, 3.488, 21.088], [2.4, 7.753, 12.146], [5.996, 7.399, 13.431], [2.723, 9.004, 15.469], [4.782, 7.134, 11.088], [6.948, 2.921, 15.748], [10.11, 3.554, 16.728], [8.009, 8.603, 13.949], [9.242, 7.484, 17.237], [4.963, 9.156, 15.422], [6.428, 5.237, 16.147], [2.516, 7.102, 16.637], [5.208, 8.451, 20.395], [1.655, 4.348, 17.486]]}, "notes_on_the_results": {"known_limit": "Where our DFT code holds a lanthanide's 4f shell in the core, it uses pslibrary's PAW files with an added f projector. That projector was set by agreement with VASP, so a repeat in VASP isn't wholly independent. "}, "run_times": ["melt and quench of 2 cells with the learned potential PET-MAD, 64 runs (174 atoms): 4,081 to 6,000 s each on 4 vCPUs (AMD EPYC).", "r²SCAN relaxation in our DFT code, 128 runs (174 atoms): 169 to 997 s each on 16 vCPUs (AMD EPYC, Intel Xeon).", "HSE06 single point in our DFT code, 4 runs (174 atoms): 548 to 1,548 s each on 16 vCPUs (AMD EPYC, Intel Xeon)."]}